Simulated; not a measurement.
{"formula": "LiSiB6", "space_group": "Cmce", "property": "surface energy and band edges", "of": {"face": "(0 0 1)", "termination": "LiB2, with B at 0.11 Å beneath it as cut"}, "method": {"name": "r²SCAN on a slab, with HSE06 for the band edges that are marked so", "program": "dft", "known_error": "In our tests on ten faces, ionisation energies were on average 0.4 eV off in HSE06 and 0.8 in r²SCAN, and up to 1.1 and 1.7 too low (MgO), and seven faces' affinities 0.3 and 0.4 eV off on average, and up to 0.9 and 1.2; the surface energy is untested."}, "notes": ["The band edges are the crystal's own, and leave out the face's states in the gap.", "The cut breaks 17.9 Li–B (2.29 to 2.40 Å), 6.0 B–B (1.80 Å) and 6.0 Si–B (2.06 Å) bonds per nm², besides 6.0 Li–Si (2.55 Å) contacts, for the two new faces together.", "The slab is bare and stoichiometric. A learned potential (PET-OMat) chose its cut and starting positions, from which r²SCAN relaxed it, with its middle held. A reconstruction may have been missed.", "The remaining notes are on the crystal's structure and ground state.", "The gap in r²SCAN is typically 20 to 30% too narrow, by our tests."], "caution": "Some of these results are doubtful; see the notes after them.", "structure": {"cell": {"a": 6.102, "b": 10.983, "c": 8.411}, "sites": [["Li", "8f", 0, 0.1738, 0.1603], ["Si", "8f", 0, 0.1658, 0.8798], ["B", "8f", 0, 0.1007, 0.6506], ["B", "8f", 0, 0.152, 0.4439], ["B", "16g", 0.1591, 0.0393, 0.3344], ["B", "16g", 0.2344, 0.0793, 0.5315]], "relaxed_in": "r²SCAN", "starting_structure": "a calculated one from the Materials Project", "slab": {"atoms": 96, "thickness_A": 25.2, "surface_cell": {"a": 6.1, "b": 6.28, "gamma": 60.9}}}, "values": {"surface_energy_J_per_m2": 3.04, "ionisation_energy_eV": 5.42, "electron_affinity_eV": 3.55, "ionisation_energy_hse06_eV": 5.74, "electron_affinity_hse06_eV": 3.37, "gap_at_face_eV": 0.66, "filled_surface_states_above_valence_top_eV": 0.79, "empty_surface_states_below_conduction_bottom_eV": 0.42, "tensile_surface_stress_averaged_over_directions_N_per_m": -2.8, "outer_atoms_move_out_from_slab_middle_A": {"Li": 0.31, "B": -0.13}}, "ground_state": {"method": "r²SCAN", "program": "dft", "energy_above_hull_meV_per_atom": 0, "magnetic_order": "none"}, "notes_on_the_results": {"notes": ["Relaxing moves Li atoms by up to 1.3 Å, so the values are of a face that has rearranged, and may no longer end as it was cut.", "The face's states suggest that broken Si–B and B–B bonds are left dangling, and a face that rebonds can have a far lower energy and other band edges."]}, "run_times": {"this_property": ["The learned potential PET-OMat, first guess at the structure, which DFT may not use (32 atoms): 11 s on 4 vCPUs (AMD EPYC).", "The learned potential PET-OMat, screening and relaxations of candidate slabs, 4 runs: from 2.9 min (at most 128 atoms, 1 face) to 19 min (at most 128 atoms, 12 faces) on 16 vCPUs, summing to 32 min.", "r²SCAN relaxation in a fixed cell, 8 runs (cell with vacuum): from 18 s (64 atoms, 6 k-points, 11 steps) to 51 s (96 atoms, 30 k-points, 7 steps) on 16 vCPUs (AMD EPYC), summing to 3.8 min.", "r²SCAN single point, 10 runs: from 10 s (64 atoms, 12 k-points, cell with vacuum) to 63 s (96 atoms, 63 k-points, cell with vacuum) on 16 vCPUs (AMD EPYC), summing to 3.9 min.", "r²SCAN single point, 2 runs: 14 s (32 atoms, 100 k-points) and 20 s (64 atoms, 9 k-points, cell with vacuum) on 4 vCPUs (AMD EPYC).", "HSE06 single point with band energies (32 atoms, 45 k-points, bands at 3 k-points): 20 s on 16 vCPUs (AMD EPYC).", "r²SCAN single point with band energies, 2 runs (32 atoms, bands at 1 k-point): 8 s (45 k-points) and 9 s (32 k-points) on 4 vCPUs (AMD EPYC).", "r²SCAN single point with band energies (96 atoms, 25 k-points, bands at 13 k-points, cell with vacuum): 31 s on 16 vCPUs (AMD EPYC).", "HSE06 single point, 3 runs (64 atoms, cell with vacuum): from 27 s (9 k-points) to 73 s (12 k-points) on 16 vCPUs (AMD EPYC), summing to 2.6 min.", "Together these used 11 vCPU-hours.", "These runs were for 3 cuts of its faces together."]}}